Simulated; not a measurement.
{"formula": "EuSe", "space_group": "Pm-3m", "property": "relaxed structure and formation energy", "method": {"name": "r²SCAN+rVV10", "program": "dft"}, "notes": ["A learned potential took the relaxation's first steps, and DFT finished it. No distortion of lower symmetry was looked for, except any that an order of spins or orbitals brings, so the crystal may be unstable against one.", "The hull is built from a list of measured and predicted phases of these elements, in the same method. Most of those were relaxed by a learned potential and then loosely by DFT, which in a few left the potential's cell as it was.", "The relaxed crystal is itself among the listed phases, one from the Materials Project.", "r²SCAN can make the volume of a compound of divalent Eu 5% too small."], "caution": "Some of these results are doubtful; see the notes after them.", "values": {"formation_energy_eV_per_atom": -2.066, "energy_above_hull_meV_per_atom": 287, "cohesive_energy_eV_per_atom": 4.62, "band_gap_eV": 0.0, "states_at_fermi_level_per_eV_per_atom": 0.24, "unenhanced_sommerfeld_coefficient_mJ_per_K2_per_mol_of_atoms": 0.57, "density_g_per_cm3": 7.53, "volume_Å3_per_atom": 25.46, "magnetic_order": "ferromagnetic", "kind_of_order_is_decided_in_this_method": true, "net_moment_μB_per_formula_unit": 7.0, "dimensions_of_bonding": 3, "is_polar": false, "nearest_neighbours_Å": {"Eu–Se": 3.21}, "neighbours": {"Eu": "8 Se at 3.21 Å and 6 Eu at 3.71 Å [EuSe₈ cube]", "Se": "8 Eu at 3.21 Å"}, "lowest_mixture_of_other_formulas": [{"formula": "Eu3Se4", "space_group": "I-43d", "share_of_atoms": 0.875, "formation_energy_eV_per_atom": -2.085, "structure_is_by_analogy": true}, {"formula": "Eu", "share_of_atoms": 0.125}], "energy_above_that_mixture_meV_per_atom": -242}, "measured": ["Measured on EuSe (NaCl structure, Fm-3m): band gap 1.8 eV (4f7 to 4f6(5d6s)1 gap).", "Measured on EuSe (Fm-3m): cohesive energy 861.8 kJ/mol (atomisation enthalpy at 298.15 K, weighted average of three measurements, Knudsen effusion mass spectrometry).", "Measured on EuSe (Fm-3m): cohesive energy 861.8 kJ/mol, or 4.466 eV per atom (atomisation enthalpy at 298.15 K, weighted average of three measurements, Knudsen effusion mass spectrometry).", "Measured on EuSe (phase not stated): density 6.45 g/cm³ (298 K, cubic crystals).", "Measured on EuSe (rock-salt, Fm-3m): formation enthalpy -392.4 kJ/mol (298 K).", "Measured on EuSe (Fm-3m): formation enthalpy -450.4 kJ/mol (298 K).", "Measured on EuSe (Fm-3m): formation enthalpy -392.5 kJ/mol.", "Measured on EuSe (Fm-3m): optical gap 1.85 eV (300 K, absorption edge, Eu 4f to 5d).", "Measured on EuSe (Fm-3m): saturation moment per atom 3.35 μB (powder, saturation magnetization extrapolated to 0 K).", "Measured on EuSe (Fm-3m): saturation moment per atom 3.38 μB.", "Measured on EuSe (Fm-3m): saturation moment per atom 3.35 μB (0 K).", "Measured on EuSe (Fm-3m): volume 29.66 Å³/atom (diffraction)."], "structure": {"cell": {"a": 3.707}, "sites": [["Eu", "1a", 0, 0, 0], ["Se", "1b", 0.5, 0.5, 0.5]], "relaxed_in": "r²SCAN+rVV10", "before_relaxation": {"source": "a calculated one from the Open Quantum Materials Database", "space_group": "Pm-3m", "cell": {"a": 3.692}, "sites": [["Eu", "1a", 0, 0, 0], ["Se", "1b", 0.5, 0.5, 0.5]]}}, "notes_on_the_results": {"notes": ["The states at the Fermi level are averaged over about 0.1 eV. Its bands overlap so little that this average may be what gives it most of them, so they and the Sommerfeld coefficient are only rough.", "Through its 8 Se, Eu shares faces with 6 Eu, edges with 12 Eu, and corners with 8 Eu.", "The formation energy is relative to distorted bcc Eu (antiferromagnetic in r²SCAN+rVV10) and trigonal Se.", "The crystal lies 287 meV per atom above another structure of this formula, a measured one (COD 9008634) in space group Fm-3m. That structure has a formation energy of −2.353 eV per atom and 28.1 Å³ per atom, and is listed with 2 atoms in its primitive cell. On its own mesh of k-points, that structure's gap is zero in r²SCAN+rVV10 (a full calculation may find another magnetic order, and a gap that differs by about 1 eV).", "It has no gap, as the valence and conduction bands overlap, by at least 0.19 eV. r²SCAN puts europium's filled 4f states too high, which often closes a gap, and then makes its magnetic order unreliable. In that functional the crystal's electrons nearly fill whole bands, so the real one may well be a semiconductor.", "r²SCAN+rVV10 can choose the wrong magnetic order in a metal."], "on_the_method": {"known_error": "On compounds with a large volume per atom in our tests, it missed measured formation enthalpies by 0.06 eV per atom and volumes by 1.7% on average. Its competing phases and elements may have used any of our builds. Put on one zero, their energies agreed within 0.13 meV per atom in nine of ten, but about one magnetic run in fifty ended in another state."}}, "run_times": {"relaxation_and_ground_state": ["r²SCAN+rVV10 single point, 6 runs (spin-polarised): from 5 s (2 atoms, 256 k-points) to 19 s (4 atoms, 1,024 k-points, light settings) on 4 vCPUs (Intel Xeon), summing to 76 s.", "r²SCAN+rVV10 single point, 2 runs (8 atoms, spin-polarised): 10 s (512 k-points, light settings) and 36 s (1,728 k-points) on 16 vCPUs (AMD EPYC).", "r²SCAN+rVV10 relaxation (2 atoms, 2,048 k-points, spin-polarised, 4 steps): 27 s on 4 vCPUs (Intel Xeon).", "r²SCAN+rVV10 relaxation, 4 runs (spin-polarised): from 10 s (2 atoms, 4,394 k-points, 4 steps) to 44 s (4 atoms, 3,456 k-points, 5 steps) on 16 vCPUs (AMD EPYC), summing to 1.7 min.", "r²SCAN+rVV10 single point with band energies, 4 runs (2 atoms, 6,912 k-points, spin-polarised): from 17 s (bands at 6 k-points) to 43 s (bands at 146 k-points) on 4 vCPUs (Intel Xeon), summing to 1.9 min.", "r²SCAN+rVV10 single point with band energies (2 atoms, 6,912 k-points, bands at 491 k-points, spin-polarised): 9 s on 16 vCPUs (AMD EPYC).", "Together these used 57 vCPU-minutes."]}}